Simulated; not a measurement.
{"formula": "KCrW2O8", "space_group": "P-3m1", "property": "electric field gradients and quadrupole couplings", "method": {"name": "r²SCAN+U (U = 1 eV on Cr and 3 eV on W)", "program": "dft", "known_error": "In our tests on 74 crystals, none a known magnet or with a U, 83 quadrupole couplings lay typically 10% from the measured ones, but small ones can be far off, and in four salts with nearly degenerate d orbitals Fe's Mössbauer splittings were mostly 1.6 to 3 times too large."}, "notes": ["The gradients are for atoms at rest. Vzz is the tensor's principal value of largest size. A coupling is the size of eQVzz/h, for the isotope's tabulated quadrupole moment Q (Stone, IAEA, INDC(NDS)-0833, 2021). A site's number counts its element's sites in the structure's order.", "Spin–orbit coupling is left out, which can move the gradients at and beside W. In our tests it moved some heavy elements' by next to nothing, and Bi's in Bi₂Se₃ by over half.", "We haven't compared a gradient at W with measurement, so the known error doesn't cover it.", "The gradients are those of the magnetic state, whose order, uneven filling of the orbitals or slight distortion can give a site a gradient or an asymmetry that the structure's symmetry forbids. Where it makes a site's atoms differ, the largest is given. An NQR line leaves out the hyperfine field of that order, which would split it.", "The remaining notes are on the crystal's structure and ground state.", "In our tests on oxides, the gap in r²SCAN with a U missed measured ones by 0.5 eV on average, and was about as often too wide as too narrow.", "r²SCAN+U can choose the wrong magnetic order, or give one to a crystal that really has none."], "values": {"sites": {"K": {"Vzz_1e21_V_per_m2": -2.7, "asymmetry": 0.0, "Vzz_axis": "along c", "isotope": "39K", "quadrupole_coupling_size_MHz": 3.94, "highest_NQR_line_MHz": 1.97}, "Cr": {"Vzz_1e21_V_per_m2": -0.28, "asymmetry": 0.15, "isotope": "53Cr", "quadrupole_coupling_size_MHz": 1.0, "highest_NQR_line_MHz": 0.504}, "W": {"Vzz_1e21_V_per_m2": 3.02, "asymmetry": 0.03}, "O1": {"Vzz_1e21_V_per_m2": 0.56, "asymmetry": 0.01, "isotope": "17O", "quadrupole_coupling_size_MHz": 0.346, "highest_NQR_line_MHz": 0.104}, "O2": {"Vzz_1e21_V_per_m2": 4.78, "asymmetry": 0.21, "isotope": "17O", "quadrupole_coupling_size_MHz": 2.96, "highest_NQR_line_MHz": 0.879}}}, "structure": {"cell": {"a": 5.673, "c": 7.009}, "sites": [["K", "1a", 0, 0, 0], ["Cr", "1b", 0, 0, 0.5], ["W", "2d", "1/3", "2/3", 0.2549], ["O", "2d", "1/3", "2/3", 1.0064], ["O", "6i", 0.1605, 0.8395, 0.3342]], "relaxed_in": "r²SCAN+U (U = 1 eV on Cr and 3 eV on W)", "starting_structure": "a calculated one from the Open Quantum Materials Database"}, "ground_state": {"method": "r²SCAN+U", "program": "dft", "energy_above_hull_meV_per_atom": 35, "magnetic_order": "antiferromagnetic"}, "run_times": {"this_property": ["r²SCAN+U single point with electric field gradients (24 atoms, 144 k-points, spin-polarised): 45 s on 16 vCPUs (Intel Xeon)."]}}